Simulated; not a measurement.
{"property": "adsorption energy", "adsorbate": "H2", "adsorbate_name": "hydrogen", "adsorbate_formula": "H2", "surface": "bare MgO(100)", "series": ["Adsorption of light diatomic gases on bare MgO(100), changing the molecule", "Adsorption of H2 on bare oxides, changing the oxide"], "definition": "The energy of the slab with one adsorbate, less those of the relaxed clean slab and the free adsorbate, so that a negative one means binding. It has no zero-point, thermal or spin–orbit term.", "method": "Plane-wave PAW DFT, with a dipole correction and Gaussian smearing of 0.01 eV, extrapolated to none. r²SCAN+rVV10 relaxed the slabs at a cutoff of 570 eV with the Γ point. rev-vdW-DF2, RPBE-D3, HSE06-D3 and ωB97M-V are self-consistent single points on those structures, at 510 eV (570 for ωB97M-V). D3 is the dftd3 library's, with zero damping for RPBE and Becke–Johnson damping for HSE06. The free adsorbate is in a box, at Γ. The DFT code's cutoffs are the middle of a smooth edge, and its single points have its search for lower electronic states. The slab's runs have no spin, and that with the adsorbate was tested for a magnetic state.", "slab": "The slab was cut from the bulk crystal, with 3 planes, of which the lowest is held. Its back is bare and relaxed. Its cell has 48 Mg and 48 O, and one adsorbate on one side, which is 0.71 per nm².", "search": "The learned potential PET-MAD with D3 proposed poses from 80 starts and 24 further moves. DFT took a few steps in 9 trials, and went on to relax 2. The search was for the whole molecule, and didn't look for its reactions, whose products may lie much lower. Starts were put in contact, so a barrier may lie between the gas and a structure here.", "known_errors": "Against 25 measured energies of small molecules on bare MgO, TiO₂ and ZnO, r²SCAN+rVV10 passed our check. It missed them by 0.12 eV on average (20% of their mean), always binding too strongly, and changes between like cases by 0.08 eV (23%). The other methods' errors in the energies were 9% in rev-vdW-DF2, 17% in RPBE-D3, 24% in HSE06-D3 and 19% in ωB97M-V. In 76 adsorptions of molecules on silicon and, less often, its oxide and nitride, mostly weak ones, the mean differences from our values corrected to CCSD(T) were 8% (0.05 eV) for r²SCAN+rVV10, 10% for rev-vdW-DF2, 12% for ωB97M-V, 15% for RPBE-D3 and 17% for HSE06-D3. In 70 random cases, two searches that were at least as thorough as this one differed by over 0.05 eV in five (by up to 1.2 eV, or about 50%), and in a sixth only one of them found a minimum with the molecule whole. So a lower structure is missed in a few per cent or more. In 25 cases, 1.3 to 2 times the area moved the energy by 0.02 eV on average (1%), and 0.19 at most. In 27 cases on nine crystalline faces, a slab half as thick again moved it by 0.01 eV on average (1%) and 0.08 at most, but on rutile TiO₂(110) the thickness moved it by up to 0.3 eV (12%).", "adsorption_energy_eV": {"r²SCAN+rVV10": -0.08, "rev-vdW-DF2": -0.05, "RPBE-D3": -0.11, "HSE06-D3": -0.12, "ωB97M-V": -0.09}, "agreement": "The 5 functionals agree on the sign. They span 0.07 eV, or 87% of r²SCAN+rVV10's value.", "in_r²SCAN+rVV10": {"geometry": {"about": "A bond here is a distance within 0.4 Å of the sum of two covalent radii, or 0.3 Å with H.", "binding": "No atom of it is within bonding distance of the surface, and it has no ordinary hydrogen bond.", "pair_that_comes_nearest_to_a_bond_ang": {"adsorbate H to surface Mg": 2.5}, "height_of_its_lowest_H_over_the_outermost_Mg_and_O_ang": 2.46, "its_most_changed_bonds_free_and_adsorbed_ang": {"H–H": [[0.741, 0.746]]}, "largest_move_in_the_slab_but_for_H_ang": {"Mg": 0.01}, "shortest_distance_to_its_periodic_images_ang": 11.35}, "parts_of_the_energy_eV": {"straining_the_slab": 0.0, "straining_the_adsorbate": 0.0, "joining_the_two_in_those_shapes": -0.08}, "rVV10's_term_within_the_whole_eV": -0.04, "bader_charges_e": {"net_on_the_adsorbate's_atoms": -0.01}, "dipole_of_the_free_adsorbate_debye": 0.0, "shift_of_the_vacuum_level_on_adsorption_eV": -0.05, "vibrations": {"about": "Harmonic and unscaled. The slab is fixed. Modes against the surface are rough, and those under 100 cm⁻¹ aren't listed.", "free_per_cm": [4434], "adsorbed_per_cm": [4346, 530, 218, 167], "change_of_zero_point_energy_on_adsorption_eV": 0.06}, "structure": {"about": "In Å, from the slab's nearest atom, with z along the outward normal.", "cell_ang": [[11.866, 0.0, 0.0], [0.0, 11.866, 0.0], [0.0, 0.0, 21.0]], "adsorbate": ["H -0.24 -0.24 2.48", "H 0.28 0.29 2.46"], "nearest_atoms_of_the_slab": ["Mg 0.00 0.00 0.00", "O 1.48 1.48 0.03", "O -1.48 -1.48 0.03", "O -1.49 1.49 0.02", "O 1.49 -1.49 0.02", "Mg 0.00 2.97 -0.02", "Mg 2.97 0.00 -0.02", "Mg 0.00 -2.97 -0.02", "Mg -2.97 0.00 -0.02", "Mg 2.97 2.97 -0.02"]}}, "orbital_levels_from_the_vacuum_eV": {"about": "A thin slab's edges differ from a thick crystal's, and may be those of either face. An empty level within 1.2 eV of the vacuum is left out.", "r²SCAN+rVV10": {"clean_slab_over_the_whole_zone": {"highest_filled": -5.45, "lowest_empty": -1.36}, "free_adsorbate": {"highest_filled": -10.78}, "with_the_adsorbate_on_the_mesh": {"highest_filled": -5.4, "lowest_empty": -1.28, "shares_of_those_on_the_adsorbate": [0.0, 0.02]}}, "HSE06": {"clean_slab_over_the_whole_zone": {"highest_filled": -6.1, "lowest_empty": -1.22}, "free_adsorbate": {"highest_filled": -11.59}, "with_the_adsorbate_on_the_mesh": {"highest_filled": -6.06, "shares_of_those_on_the_adsorbate": [0.0]}}}, "runs_below": "They are those on the slab with its adsorbate, and any that ran out of memory. The references' had like inputs, and are left out with their warnings. The first steps were stopped after six on purpose, which the DFT code can call a failure.", "run_times": ["search for poses with the learned potential PET-MAD-S 1.6.0 and D3 (98 atoms): 369 s on 16 vCPUs (Intel Xeon).", "r²SCAN+rVV10 first steps from several poses in the DFT code, 3 runs (98 atoms): 72 to 193 s each on 8 vCPUs (AMD EPYC).", "r²SCAN+rVV10 relaxation, 2 runs (98 atoms): 23 to 129 s each on 8 vCPUs (AMD EPYC, Intel Xeon).", "r²SCAN+rVV10 forces at displaced structures, for vibrations, in the DFT code (98 atoms): 269 s on 8 vCPUs (AMD EPYC).", "r²SCAN+rVV10 single point (98 atoms): 292 s on 8 vCPUs (Intel Xeon).", "rev-vdW-DF2 and RPBE single points (98 atoms): 42 s on 8 vCPUs (AMD EPYC).", "HSE06 single point (98 atoms): 321 s on 8 vCPUs (Intel Xeon).", "ωB97M-V single point (98 atoms): 562 s on 8 vCPUs (AMD EPYC)."]}